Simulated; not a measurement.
{"formula": "CrOF", "space_group": "Cmcm", "property": "refractive index and optical absorption", "method": {"name": "r²SCAN+U+rVV10 by independent particles, moved to HSE06's gap, without excitons, local fields, phonons or spin–orbit coupling", "program": "dft", "known_error": "We have no test on magnets, and in our tests on 54 other crystals with direct gaps over 1.2 eV, it missed the refractive index measured below the gap by 3% on average."}, "notes": ["In a magnet one shift for all transitions is crude, and those within an ion's own shell, which colour many such crystals, are missing. Local fields would lower the index and the absorption most for light polarised perpendicular to its layers. In our tests on four layered semiconductors, that index less the one within the layers was 0.2 to 0.6 too high, so a large birefringence may be half the real one, and a small one many times too small or of the wrong sign.", "The onsets share the error of HSE06's gap. In our tests on 44 magnetic insulators of 3d metals, HSE06 missed the measured gap, mostly an edge of absorption, by 0.7 eV on average, and was usually too wide.", "Coordinates of k are in the reciprocal axes of the conventional cell.", "The remaining notes are on the crystal's structure and ground state.", "In our tests on oxides, the gap in r²SCAN with a U missed measured ones by 0.5 eV on average, and was about as often too wide as too narrow.", "r²SCAN+U+rVV10 can choose the wrong magnetic order, or give one to a crystal that really has none."], "caution": "The crystal's structure or ground state is in some doubt; see the notes after the results.", "structure": {"cell": {"a": 3.878, "b": 13.027, "c": 2.985}, "sites": [["Cr", "4c", 0, 0.1842, 0.25], ["O", "4c", 0, 0.7143, 0.25], ["F", "4c", 0, 0.9103, 0.25]], "relaxed_in": "r²SCAN+U+rVV10 (U = 1 eV on Cr)", "starting_structure": "a calculated one from the Alexandria database"}, "values": {"refractive_index_at_long_wavelengths": 1.82, "electronic_permittivity": 3.29, "refractive_index_at_589_nm": 1.86, "refractive_index_at_589_nm_by_polarisation": {"along a": 1.97, "along b": 1.73, "along c": 1.86}, "birefringence_at_long_wavelengths": 0.205, "birefringence_at_589_nm": 0.242, "abbe_number": 28, "onset_of_direct_absorption_at_1_per_μm_eV": 4.1, "onset_above_band_gap_eV": 0.01, "onset_of_direct_absorption_at_10_per_μm_eV": 4.87, "direct_absorption_at_589_nm_per_μm": 0, "efficiency_of_an_ideal_solar_cell_0.5_μm_thick_by_direct_absorption_percent": 0.0}, "ground_state": {"method": "r²SCAN+U+rVV10", "program": "dft", "energy_above_hull_meV_per_atom": 72, "magnetic_order": "ferromagnetic", "kind_of_order_is_decided_in_this_method": false}, "notes_on_the_results": {"notes": ["Every transition is moved up by 1.64 eV, which makes the least direct gap 4.10 eV, as in HSE06. That is also its band gap, to within 0.02 eV.", "The transition across r²SCAN+U+rVV10's least direct gap, at the zone-boundary point k = (0, 1, 0), is weak: its Kane energy 2|p|²/m is 0.93 eV, as a mean over polarisations (2.8 along a, 0.00 along b and 0.00 along c). The first transition at that point whose mean Kane energy is 1 eV or more lies 1.10 eV higher.", "Some polarisation reaches 1 per μm at 4.10 eV, and at 5.26 eV all of them do, a spread of 1.16 eV. By axis, it is first reached at 4.10 eV along a, 5.26 eV along b and 5.05 eV along c.", "Up to 11 eV, the mean ε₂, smoothed, has 5 peaks, of which the lowest in energy and the most prominent are 0.64 at 4.3 eV, 1.9 at 6.2 eV, 4.6 at 7.9 eV and 3.8 at 10.7 eV.", "The remaining notes are on the crystal's structure and ground state.", "Another structure of this formula, one from the Materials Project in space group Pmmn, lies 29 meV per atom below the crystal.", "The magnetic order is undecided, since the lowest states are too close to rank with confidence."]}, "run_times": {"this_property": ["HSE06 single point with band energies (6 atoms, 96 k-points, bands at 3 k-points, spin-polarised): 17 s on 16 vCPUs (AMD EPYC).", "r²SCAN+U+rVV10 single point with independent-particle optics, 2 runs (6 atoms, 576 k-points, spin-polarised): 48 s (1 k-point for the optics, 20 empty bands) and 11 min (28 empty bands) on 4 vCPUs (AMD EPYC).", "Together these used 53 vCPU-minutes."]}}